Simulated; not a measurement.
{"formula": "Na6VI8", "space_group": "Fm-3m", "property": "magnetocrystalline anisotropy and orbital moments", "method": {"name": "r²SCAN with spin–orbit coupling, in the projected form, by second variation", "program": "dft", "known_error": "On insulators with first-row d³ or high-spin d⁵ ions in our tests, it missed the measured anisotropy by up to 0.35 meV per magnetic atom. On eight of those in the DFT code, second variation missed by up to 0.13 meV, which was half of that crystal's measured value, and gave the wrong sign for one with a tiny anisotropy. r²SCAN has no unique form for spins that can tilt. On 60 random magnets with small cells, in the DFT code but with older PAW data and coarser k-meshes, the spin–orbit part in its multicollinear form, which we trust less, differed from the projected form's by a median of 21%, and had the other sign for 6. In the projected form, second variation came within 10% of self-consistent runs for 56 of the 58 of those that had both."}, "notes": ["These values belong to the calculated collinear order, which may well not be the real one, and another order would have others.", "Spin–orbit coupling is added to the collinear state by second variation. In r²SCAN the spin moments within atomic spheres are V ±2.72 μB. This calculation leaves out the U, so its moments and gap differ from the ground state's. Without spin–orbit coupling, and on a rough k-mesh, the gap is about 2.5 eV.", "The anisotropy is for 0 K, and includes the dipolar energy. We haven't tested the orbital moments against measurements.", "The remaining notes are on the crystal's structure and ground state.", "In our tests on five chlorides and bromides, the gap in r²SCAN with a U was up to 1.5 eV too narrow.", "r²SCAN+U+rVV10 can choose the wrong magnetic order, or give one to a crystal that really has none."], "caution": "Some of these results are doubtful; see the notes after them.", "structure": {"cell": {"a": 12.659}, "sites": [["Na", "24d", 0, 0.25, 0.25], ["V", "4a", 0, 0, 0], ["I", "8c", 0.25, 0.25, 0.25], ["I", "24e", 0.2308, 0, 0]], "relaxed_in": "r²SCAN+U+rVV10 (U = 1 eV on V)", "starting_structure": "a calculated one, made by putting other elements into a structure from the Materials Project or the Crystallography Open Database and relaxing it with the learned potential PET-OMat"}, "values": {"anisotropy_constant_MJ_per_m3": -0.0032, "anisotropy_energy_meV_per_magnetic_atom": -0.01, "easy_plane_at_right_angles_to": "c", "direction_is_clear_of_the_known_error": false, "orbital_moments_μB": {"spins along c": {"V": 0.016}, "spins along a": {"V": 0.016}}}, "ground_state": {"method": "r²SCAN+U+rVV10", "program": "dft", "energy_above_hull_meV_per_atom": 15, "magnetic_order": "antiferromagnetic", "kind_of_order_is_decided_in_this_method": false}, "notes_on_the_results": {"notes": ["In the calculated order, spins are opposed in 2/3 of the V–V pairs at 8.95 Å and in none at 12.66 Å. The real crystal's pattern can be another.", "The spins come out lying in the plane at right angles to c. Along c they cost 0.0100 meV per magnetic atom more, so K = −0.0032 MJ/m³. K is less than semilocal functionals usually miss by in an insulator, so which direction is easier isn't settled. The order has less symmetry than the crystal, and this is for the domain whose spins are reversed by the shortest step along [011] and kept by that along [110].", "In meV per magnetic atom, the energy along a less that along c is made of −0.0070 from spin–orbit coupling in second variation and −0.0031 from the dipolar fields between the atoms (without a sample's shape). Half the change in each element's spin–orbit energy is Na +0.0000, V −0.0001, I −0.0067. That splits what two elements cause together equally between them, and would add up to the first part if second order were exact.", "Orbital moments are means over a site's atoms, projected on orthogonalised (Löwdin) atomic orbitals, in second variation, and positive where parallel to the atom's spin.", "The dipolar part is summed over the spin density of the run without spin–orbit coupling. It leaves out each atom's field on itself, taking an atom to be all the points that lie nearest to it.", "In its projected form, r²SCAN sees the spin density only along the direction that is being tested, so a tilt of the spins away from that direction has no exchange field.", "The finest k-mesh has 144 points, with a smearing of 0.05 eV. The directions are compared by their free energies at that smearing. The PAW data and the cutoff, of 429 eV, are the defaults of the DFT code.", "The remaining notes are on the crystal's structure and ground state.", "The magnetic order is undecided, since the lowest states are too close to rank with confidence. The spins lie 9.0 Å or more apart and hardly couple, so they would be paramagnetic at all but the lowest temperatures.", "The gap depends on the order: in r²SCAN+U+rVV10 and on the same k-points, another state, with a net moment of 3.0 μB per formula unit, has a gap that is 0.08 eV narrower."]}, "run_times": {"this_property": ["r²SCAN single point (30 atoms, 18 k-points, spin-polarised): 9 s on 16 vCPUs (Intel Xeon).", "NumPy and SciPy, dipolar sum over the spin density: 10 s on 16 vCPUs (Intel Xeon).", "r²SCAN single point with force-theorem magnetic anisotropy, continued from the converged state, 2 runs (30 atoms, 18 k-points, spin-polarised): 34 s and 91 s (144-point k-mesh for the non-self-consistent bands) on 16 vCPUs (Intel Xeon).", "Together these used 38 vCPU-minutes."]}}